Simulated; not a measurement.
{"formula": "Mg3TeO6", "space_group": "R3", "property": "phonon spectrum", "method": {"name": "harmonic phonons by finite displacements in r²SCAN", "program": "The DFT code for the forces and phonopy 4.13 for the interpolation, with our own scripts for the force constants and sums", "known_error": "In our tests of r²SCAN on insulators without moments, the highest optical frequency at Γ, without any longitudinal shift, was typically 1.3% from the measured one (91 crystals) and the entropy at 298 K 1.2% (62), with nine in ten within about 6 and 4%, but one soft polar mode was 30% too low."}, "notes": ["The force constants are from frozen waves at 4 distinct wavevectors, on a superlattice that is at least 10 Å across.", "The LO–TO splitting is from Born charges and ε∞ found by perturbation theory with r²SCAN.", "The optical frequencies at Γ are without the shift of the longitudinal modes.", "The sums over the modes are given whether or not the crystal survives to each temperature, and leave out anharmonicity and thermal expansion.", "An instability between the calculated wavevectors could be missed, as could a weak one to a uniform strain.", "The Debye temperature is that of a Debye spectrum with the same mean frequency, and can lie far from the usual one, which rests on the sound waves.", "The dispersion's lines are in the reciprocal axes of the conventional cell, and run from Γ up to the wave that doubles the primitive cell. A point with * is interpolated, which is least sure for the lowest branches, and can make a real mode imaginary. At ζ = 0 the longitudinal modes have their shift for that direction.", "Wavevectors q are in the reciprocal axes of the conventional cell.", "The values leave out spin–orbit coupling.", "The remaining notes are on the crystal's structure and ground state.", "The gap in r²SCAN is typically 20 to 30% too narrow, by our tests."], "caution": "The crystal's structure or ground state is in some doubt; see the notes after the results.", "structure": {"cell": {"a": 5.146, "c": 13.839}, "sites": [["Mg", "3a", 0, 0, 0], ["Mg", "3a", 0, 0, 0.2104], ["Mg", "3a", 0, 0, 0.4938], ["Te", "3a", 0, 0, 0.6991], ["O", "9b", 0.0352, 0.6983, 0.7698], ["O", "9b", 0.0451, 0.372, 0.2761]], "relaxed_in": "r²SCAN", "starting_structure": "a calculated one from the Open Quantum Materials Database"}, "values": {"has_imaginary_modes": false, "highest_frequency_cm-1": 771, "optical_frequencies_at_gamma_cm-1": [224, 269, 269, 289, 289, 294, 311, 319, 319, 339, 339, 401, 401, 409, 418, 439, 454, 454, 529, 529, 547, 604, 604, 652, 675, 675, 719], "highest_longitudinal_frequency_at_gamma_cm-1": 771, "frequencies_at_zone_boundary_cm-1": {"q = (0, 0, 3/2)": [116, 116, 183, 203, 203, 229, 272, 310, 310, 335, 335, 357, 366, 366, 376, 396, 396, 431, 449, 449, 501, 527, 527, 585, 631, 631, 656, 656, 728, 755], "q = (1/2, 0, 1/2)": [129, 131, 174, 189, 204, 243, 272, 279, 288, 320, 323, 340, 357, 368, 374, 393, 409, 423, 430, 477, 495, 527, 538, 602, 615, 636, 650, 675, 734, 740], "q = (0, 1/2, 1)": [133, 147, 192, 205, 219, 234, 253, 274, 297, 301, 309, 320, 353, 368, 380, 386, 402, 431, 456, 489, 499, 533, 543, 588, 617, 654, 667, 683, 708, 730]}, "dispersion_cm-1": {"(ζ, 0, 0)": {"ζ = 0": [0, 0, 0, 224, 269, 272, 289, 293, 294, 311, 319, 332, 339, 344, 401, 409, 411, 418, 439, 454, 490, 529, 547, 594, 604, 630, 652, 675, 719, 771], "ζ = 3/4*": [114, 128, 167, 203, 221, 239, 277, 288, 303, 303, 331, 339, 351, 365, 382, 396, 407, 430, 449, 474, 488, 527, 543, 582, 622, 635, 659, 671, 727, 743], "ζ = 3/2": [133, 147, 192, 205, 219, 234, 253, 274, 297, 301, 309, 320, 353, 368, 380, 386, 402, 431, 456, 489, 499, 533, 543, 588, 617, 654, 667, 683, 708, 730]}, "(ζ, ζ, 0)": {"ζ = 0": [0, 0, 0, 224, 269, 272, 289, 293, 294, 311, 319, 332, 339, 344, 401, 409, 411, 418, 439, 454, 490, 529, 547, 594, 604, 630, 652, 675, 719, 771], "ζ = 1/3*": [139, 156, 170, 190, 205, 232, 257, 270, 289, 307, 328, 340, 364, 366, 383, 389, 407, 415, 442, 487, 495, 528, 535, 598, 624, 645, 655, 682, 718, 735], "ζ = 1/2": [133, 147, 192, 205, 219, 234, 253, 274, 297, 301, 309, 320, 353, 368, 380, 386, 402, 431, 456, 489, 499, 533, 543, 588, 617, 654, 667, 683, 708, 730]}, "(0, 0, ζ)": {"ζ = 0": [0, 0, 0, 228, 269, 269, 289, 289, 311, 319, 319, 339, 339, 366, 401, 401, 417, 421, 454, 454, 493, 529, 529, 577, 604, 604, 675, 675, 719, 762], "ζ = 3/4*": [76, 76, 129, 225, 227, 236, 291, 299, 308, 322, 336, 345, 359, 363, 392, 399, 399, 432, 451, 453, 497, 528, 529, 581, 612, 616, 668, 669, 723, 759], "ζ = 3/2": [116, 116, 183, 203, 203, 229, 272, 310, 310, 335, 335, 357, 366, 366, 376, 396, 396, 431, 449, 449, 501, 527, 527, 585, 631, 631, 656, 656, 728, 755]}}, "density_of_states": {"bin_width_cm-1": 40, "percent_of_modes": [0, 1, 2, 5, 4, 7, 6, 10, 8, 10, 8, 4, 5, 7, 3, 6, 7, 2, 6, 0]}, "mean_frequency_cm-1": 411, "mean_frequency_by_element_cm-1": {"Mg": 327, "Te": 267, "O": 477}, "debye_temperature_of_the_mean_frequency_K": 789, "widest_gap_cm-1": 27, "branch_groups": [{"branches": 21, "range_cm-1": [0, 501], "kinetic_energy_percent": {"O": 47, "Mg": 40, "Te": 12}}, {"branches": 2, "range_cm-1": [524, 547], "kinetic_energy_percent": {"O": 82, "Mg": 14}}, {"branches": 5, "range_cm-1": [574, 686], "kinetic_energy_percent": {"O": 92}}, {"branches": 2, "range_cm-1": [708, 771], "kinetic_energy_percent": {"O": 90}}], "zero_point_energy_meV_per_atom": 76.5, "vibrational_free_energy_meV_per_atom": {"50 K": 76, "100 K": 76, "200 K": 70, "298 K": 59, "600 K": -12, "1000 K": -160}, "vibrational_entropy_J_per_K_mol_atoms": {"50 K": 0.4, "100 K": 2.3, "200 K": 8.5, "298 K": 14.7, "600 K": 29.2, "1000 K": 41.2}, "isochoric_heat_capacity_J_per_K_mol_atoms": {"50 K": 1.1, "100 K": 5.1, "200 K": 13.2, "298 K": 17.9, "600 K": 22.8, "1000 K": 24.1}, "isochoric_specific_heat_at_298_K_J_per_g_K": 0.603, "mean_on_site_force_constant_N_per_m": {"Mg": 171, "Te": 791, "O": 242}, "rms_displacement_along_one_axis_at_298_K_Å": {"Mg": 0.071, "Te": 0.05, "O": 0.07}, "rms_displacement_along_one_axis_at_0_K_Å": {"Mg": 0.049, "Te": 0.027, "O": 0.052}, "rms_displacement_by_axis_at_298_K_Å": {"Mg": {"c": 0.075, "perpendicular to c": 0.069}, "Te": {"c": 0.051, "perpendicular to c": 0.05}, "O": {"c": 0.073, "perpendicular to c": 0.069}}}, "measured": ["Measured on Mg3TeO6 (R-3): Debye temperature 320 K."], "ground_state": {"method": "r²SCAN", "program": "dft", "energy_above_hull_meV_per_atom": 10, "magnetic_order": "none"}, "notes_on_the_results": {"notes": ["The zone's boundary is listed only where a wave doubles the cell. The softest mode there has 57% of its kinetic energy on Te, 29% on O and 15% on Mg, and moves the atoms mostly perpendicular to c.", "The remaining notes are on the crystal's structure and ground state.", "The crystal lies 10 meV per atom above another structure of this formula, one from the Materials Project in space group R-3."]}, "run_times": {"this_property": ["r²SCAN single point, 93 runs: from 9 s (10 atoms, 128 k-points) to 23 s (20 atoms, 64 k-points) on 4 vCPUs (AMD EPYC), summing to 27 min.", "r²SCAN DFPT permittivity and Born charges with their ground state (10 atoms, 98 k-points, further k-points of its own for the field's response): 10 s on 16 vCPUs (AMD EPYC).", "phonopy, phonon spectrum and thermal properties from given force constants (10 atoms): 6 s on 4 vCPUs (AMD EPYC).", "phonopy, phonon density of states from given force constants (10 atoms): 4 s on 4 vCPUs (AMD EPYC).", "phonopy, phonon dispersion from given force constants (10 atoms): 1 s on 4 vCPUs (AMD EPYC).", "Together these used 1.9 vCPU-hours."]}}